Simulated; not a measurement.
{"formula": "AgI", "space_group": "P6_3mc", "property": "relaxed structure and ground state", "method": {"name": "r²SCAN+D3", "program": "dft", "in_general": "The crystal is relaxed with density functional theory in a plane-wave PAW code, using r²SCAN+D3, with spin. That is r²SCAN, a meta-GGA functional, with the D3(BJ) correction for dispersion forces. DFT starts from a learned potential's guess (PET-MAD or PET-OMat) where that lies near the starting structure, and from the starting structure too where the guess goes far. A few collinear magnetic orders are tried wherever a moment survives, and the relaxation keeps the starting symmetry unless such an order lowers it. All this is at 0 K, for perfectly ordered crystals, without zero-point energy, spin–orbit coupling or a Hubbard U. D3 adds an attraction between pairs of atoms, whose strength goes by their elements and their numbers of neighbours. It is used with Becke–Johnson damping and without its three-body term. D4 has one, but its pair terms differ too, since they depend on charges and have other fitted numbers. In the binding between layers, chains or molecules, that difference outweighed the triples in about half of 38 crystals that we compared. For some elements the pairs' strength can change abruptly with the number of neighbours, which put steps of up to 75 meV per atom in the energies of their measured crystals as we scaled the cells. Such steps turned up with Cr, Mn, Fe, Co, Ni, Ge, Mo, Tc, Ru, Pd, In, Sn, W, Re, Tl and Pb, though seldom with some of them.", "caveats": ["Spin–orbit coupling, which is left out, may narrow this gap. In our tests on 207 iodides, pooled over methods from PBE and r²SCAN to hybrids and G₀W₀, it took 0.2 eV off the gap in the median, and up to 0.5."]}, "structure": {"cell": {"a": 4.611, "c": 7.55}, "sites": [["Ag", "2b", "1/3", "2/3", 0], ["I", "2b", "1/3", "2/3", 0.3742]], "relaxed_in": "r²SCAN+D3", "starting_structure": "a measured one from the Crystallography Open Database", "before_relaxation": {"space_group": "P6_3mc", "cell": {"a": 4.59, "c": 7.52}, "sites": [["Ag", "2b", "1/3", "2/3", 0], ["I", "2b", "1/3", "2/3", 0.37]]}}, "values": {"volume_Å3_per_atom": 34.75, "density_g_per_cm3": 5.61, "formation_energy_eV_per_atom": -0.253, "band_gap_eV": 1.86, "least_direct_gap_eV": 1.86, "magnetic_order": "none"}, "measured": ["Measured at an unlisted temperature: a = 4.590 Å and c = 7.520 Å (Helmholz, The Journal of Chemical Physics, 1935; COD 1011025). Cells that old were often given in kX units, and so may be 0.2% too short. The relaxed volume is 1.3% larger. In the measured cell, the relaxed fractional coordinates put every atom within 0.02 Å of its measured place."], "notes_on_the_results": {"notes": ["Relaxed AgI: space group P6_3mc, 4 atoms in the primitive cell, 34.75 Å³ per atom, 5.61 g/cm³", "Neighbours: Ag has 4 I (1 at 2.82 and 3 at 2.83 Å) [AgI₄ tetrahedron]. I has 4 Ag (1 at 2.82 and 3 at 2.83 Å).", "Formation energy: −0.253 eV per atom, from fcc Ag (space group Fm-3m) and solid I₂ (space group Cmce).", "Magnetism: no moments survive from a start with parallel spins.", "Band gap (r²SCAN+D3): 1.86 eV, direct, at Γ. Spin–orbit coupling, which is left out, may narrow this gap. In our tests on 207 iodides, pooled over methods from PBE and r²SCAN to hybrids and G₀W₀, it took 0.2 eV off the gap in the median, and up to 0.5."]}, "run_times": {"this_calculation": ["The learned potential PET-MAD, first guess at the structure, which DFT may not use (4 atoms): 11 s on 4 vCPUs (AMD EPYC).", "r²SCAN+D3 single point, 2 runs (4 atoms): 3 s (320 k-points) and 6 s (75 k-points, spin-polarised) on 4 vCPUs (AMD EPYC).", "r²SCAN+D3 relaxation (4 atoms, 75 k-points, 9 steps): 15 s on 4 vCPUs (AMD EPYC).", "r²SCAN+D3 single point with band energies, 2 runs (4 atoms, 75 k-points): 2 s (bands at 3 k-points) and 6 s (bands at 60 k-points) on 4 vCPUs (AMD EPYC).", "s-dftd3, D3 dispersion energies at several volumes (4 atoms): 2 s on 4 vCPUs (Intel Xeon).", "Together these used 3.0 vCPU-minutes."]}}